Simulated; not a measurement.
{"formula": "Y(OH)2I", "space_group": "P2_1/m", "property": "spin–orbit splittings at the band edges", "method": {"name": "r²SCAN with spin–orbit coupling", "program": "dft", "known_error": "In our tests on 11 semiconductors with no atom heavier than tellurium, r²SCAN's split-off energies were typically 5% under the measured ones (in Carrier and Wei, arXiv:cond-mat/0403409), while its gaps are usually too narrow, and its spin splittings have had only one test against measurement (Sakano et al., arXiv:1205.3005)."}, "notes": ["The bands, and so the gap, were made self-consistent with spin–orbit coupling, with no atom moved.", "The crystal has an inversion, which with time reversal keeps every level twofold, so no band's spins are split.", "The remaining notes are on the crystal's structure and ground state.", "The gap in r²SCAN+rVV10 is typically 20 to 30% too narrow, by our tests.", "With spin–orbit coupling a gap in r²SCAN+rVV10 is usually too narrow, so it needn't be nearer the real one than the gap without."], "structure": {"cell": {"a": 6.316, "b": 3.781, "c": 7.486, "beta": 107.18}, "sites": [["Y", "2e", 0.2165, 0.25, 0.4087], ["O", "2e", 0.0482, 0.25, 0.6439], ["O", "2e", 0.6085, 0.25, 0.4301], ["H", "2e", 0.1412, 0.25, 0.7728], ["H", "2e", 0.6146, 0.25, 0.3023], ["I", "2e", 0.7168, 0.25, 0.9153]], "relaxed_in": "r²SCAN+rVV10", "starting_structure": "a calculated one, made by putting other elements into a structure from the Materials Project or the Crystallography Open Database and relaxing it with the learned potential PET-OMat"}, "values": {"r²SCAN_gap_without_the_coupling_eV": 2.98, "r²SCAN_gap_with_the_coupling_eV": 2.78, "valence_top_at": "Γ", "conduction_bottom_at": "Γ", "valence_spin_splitting_meV": 0, "valence_spin_splitting_coefficient_α_eV_Å": 0, "conduction_spin_splitting_meV": 0, "conduction_spin_splitting_coefficient_α_eV_Å": 0}, "ground_state": {"method": "r²SCAN+rVV10", "program": "dft", "energy_above_hull_meV_per_atom": 2, "magnetic_order": "none"}, "notes_on_the_results": {"notes": ["Without the coupling, neither edge is a threefold level that lies clear of the other bands, so no split-off energy is given."]}, "run_times": {"this_property": ["r²SCAN single point, 2 runs (12 atoms): 4 s (48 k-points) and 9 s (210 k-points) on 4 vCPUs (AMD EPYC).", "r²SCAN single point with band energies (12 atoms, 48 k-points, bands at 112 k-points): 5 s on 16 vCPUs (AMD EPYC).", "r²SCAN single point with band energies (12 atoms, 48 k-points, bands at 13 k-points): 14 s on 4 vCPUs (Intel Xeon).", "r²SCAN+SOC single point with band energies (12 atoms, 48 k-points, with a search for the band edges over many further k-points): 7 s on 16 vCPUs (AMD EPYC).", "Together these used 5.0 vCPU-minutes."]}}